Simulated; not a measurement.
{"formula": "Sr2ZnSb2", "space_group": "Cmc2_1", "property": "spin–orbit splittings at the band edges", "method": {"name": "r²SCAN with spin–orbit coupling", "program": "dft", "known_error": "In our tests on 11 semiconductors with no atom heavier than tellurium, r²SCAN's split-off energies were typically 5% under the measured ones (in Carrier and Wei, arXiv:cond-mat/0403409), while its gaps are usually too narrow, and its spin splittings have had only one test against measurement (Sakano et al., arXiv:1205.3005)."}, "notes": ["The bands, and so the gap, were made self-consistent with spin–orbit coupling, with no atom moved.", "Coordinates of k are in the reciprocal axes of the conventional cell.", "The remaining notes are on the crystal's structure and ground state.", "Without spin–orbit coupling, a narrow gap in r²SCAN+rVV10 of a compound of Sb, Te, Hg or Tl can be too wide as well as too narrow.", "With spin–orbit coupling a gap in r²SCAN+rVV10 is usually too narrow, so it needn't be nearer the real one than the gap without."], "structure": {"cell": {"a": 4.641, "b": 17.442, "c": 7.847}, "sites": [["Sr", "4a", 0, 0.0257, 0], ["Sr", "4a", 0, 0.2072, 0.3169], ["Zn", "4a", 0, 0.4117, 0.1493], ["Sb", "4a", 0, 0.1641, 0.7284], ["Sb", "4a", 0, 0.4339, 0.7873]], "relaxed_in": "r²SCAN+rVV10", "starting_structure": "a calculated one from the Open Quantum Materials Database"}, "values": {"r²SCAN_gap_without_the_coupling_eV": 0.73, "r²SCAN_gap_with_the_coupling_eV": 0.57, "valence_top_at": "near k = (0, 0.04, 0)", "conduction_bottom_at": "zone-boundary point k = (0, 1, 0)", "valence_split_off_energy_eV": 0.55, "valence_spin_splitting_meV": 14, "valence_spin_splitting_coefficient_α_eV_Å": 0.45, "conduction_spin_splitting_meV": 0, "conduction_spin_splitting_coefficient_α_eV_Å": 0.25}, "ground_state": {"method": "r²SCAN+rVV10", "program": "dft", "energy_above_hull_meV_per_atom": 23, "magnetic_order": "none"}, "notes_on_the_results": {"notes": ["Without the coupling, the valence edge at Γ has three levels within 137 meV. With it, the second pair of levels there lies 105 meV lower than the first, and the third 615 meV lower. That fits one threefold level which the crystal field has split, with a split-off energy of 554 meV, though the levels' orbitals weren't examined.", "Without the coupling, the conduction edge isn't a threefold level that lies clear of the other bands, so it gets no split-off energy.", "Spins at the valence edge: the band's two branches lie 14 meV apart. The edge lies 0.015 Å⁻¹ from Γ, where time reversal makes them meet, and 2.9 meV higher than the band there. Near Γ they part by 2αk, with a linear coefficient α of 0.45 eV Å along [0 1 0] and next to nothing across it. The spins keep mostly to one axis, along [1 0 0]. Their component along it makes up 99% of their squared length, with each direction of k weighted by its splitting squared. Rashba's pattern makes up 59% of the spins' squared length, with the same weights.", "Spins at the conduction edge: the band's two branches lie within 1 meV of each other. Near the zone-boundary point k = (0, 1, 0) they part by 2αk, with a linear coefficient α of 0.25 eV Å along [1 0 0], 0.05 along [0 1 0], and next to nothing at right angles to both. The spins keep mostly to one axis, along [0 1 0]. Their component along it makes up 96% of their squared length, with each direction of k weighted by its splitting squared. Rashba's pattern makes up 70% of the spins' squared length, with the same weights.", "The remaining notes are on the crystal's structure and ground state.", "The crystal lies 23 meV per atom above another structure of this formula, one built by analogy with a form of Ba₂ZnSb₂, in space group Ibam."]}, "run_times": {"this_property": ["r²SCAN single point, 2 runs (10 atoms): 12 s (36 k-points) and 23 s (144 k-points) on 4 vCPUs (AMD EPYC).", "r²SCAN single point with band energies (10 atoms, 80 k-points, bands at 102 k-points): 19 s on 16 vCPUs (AMD EPYC).", "r²SCAN single point with band energies (10 atoms, 80 k-points, bands at 17 k-points): 21 s on 4 vCPUs (AMD EPYC).", "r²SCAN+SOC single point with band energies (10 atoms, 48 k-points, with a search for the band edges over many further k-points): 45 s on 16 vCPUs (AMD EPYC).", "Together these used 21 vCPU-minutes."]}}